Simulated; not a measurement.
{"series": "Knocking atoms off bare TiN(100), then modified (added F: 1 in the cell, or 1.4 per nm²), along the normal", "what_changes": "the kicked atoms", "about": "These values are gathered from the members' own records, and the series may have further members that aren't given here. A pair of members is compared in the methods that have both. The methods disagree on it if two put it in opposite orders, each by more than any stated margin, and it's otherwise too close to tell if one is within that margin. Signs are counted likewise. A percentage is null where the mean size is within the margin. Agreement between methods doesn't show that they're right.", "quantities": [{"quantity": "the least kick that takes it off, in eV", "methods_and_checks": ["Molecular dynamics in r²SCAN in VASP, on few k-points, with each threshold found to within 3%. Where surfaces are compared, each has one site, chosen for its few bonds to the host, and beside a foreign atom if any is. It needn't be the easiest site. A group's atoms all get the same velocity, and the threshold for a recoil of just one of them could be quite different. A sample was searched again in other functionals. Three thresholds in r²SCAN were checked against electron-beam damage. A threshold's largest part is the energy to free an atom, which was checked by 24 elements' cohesive energies, without zero-point or spin–orbit terms. In r²SCAN those are a mean of 0.36 eV (6%) off, and the differences between elements 0.51 eV (25%), of which 94% have the right sign. The three thresholds meet the marks that were set beforehand, and those differences miss theirs, of 20%. Neither check has a surface of this sort, so it's unchecked."], "members": [{"member": "F from atom 64, with 1 bond to Ti", "note": "Its own record lists doubts.", "r²SCAN": 6.2}, {"member": "TiF from atom 49, with 5 bonds to N", "r²SCAN": 8.53}]}, {"quantity": "the frozen removal energy, in eV", "methods_and_checks": ["In VASP, on few k-points. The energy to take the kicked atoms far away with every atom frozen, theirs and the slab's, as single points on the r²SCAN structure. The slab and the free atoms are each neutral, and each the lowest that a few starting spins led to. The other methods start from r²SCAN's electronic states, and only rVV10 has long-range dispersion. Nothing relaxes, so it's more than a desorption energy. It can't be measured."], "members": [{"member": "F from atom 64, with 1 bond to Ti", "note": "Its own record lists doubts.", "r²SCAN": 6.12, "r²SCAN+rVV10": 6.16, "PBEsol": 6.26, "RPBE": 5.75}, {"member": "TiF from atom 49, with 5 bonds to N", "r²SCAN": 8.26, "r²SCAN+rVV10": 8.59, "PBEsol": 9.27, "RPBE": 7.5}], "agreement": {"margin": 0.1, "all methods": {"on_each_member's_sign": {"agree": 2, "disagree": 0}, "on_each_pair's_order": {"agree": 1, "disagree": 0}}, "r²SCAN+rVV10 against r²SCAN": {"on_each_member's_sign": {"agree": 2, "disagree": 0}, "on_each_pair's_order": {"agree": 1, "disagree": 0}, "mean_difference": 0.185, "mean_absolute_difference_as_percent_of_the_mean_size": 2.6, "mean_absolute_difference_in_changes_between_members_as_percent_of_their_mean_size": 13.6}, "PBEsol against r²SCAN": {"on_each_member's_sign": {"agree": 2, "disagree": 0}, "on_each_pair's_order": {"agree": 1, "disagree": 0}, "mean_difference": 0.575, "mean_absolute_difference_as_percent_of_the_mean_size": 8.0, "mean_absolute_difference_in_changes_between_members_as_percent_of_their_mean_size": 40.7}, "RPBE against r²SCAN": {"on_each_member's_sign": {"agree": 2, "disagree": 0}, "on_each_pair's_order": {"agree": 1, "disagree": 0}, "mean_difference": -0.565, "mean_absolute_difference_as_percent_of_the_mean_size": 7.9, "mean_absolute_difference_in_changes_between_members_as_percent_of_their_mean_size": 18.2}}}]}